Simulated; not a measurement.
{"formula": "Rb3V2Br9", "space_group": "P6_3/mmc", "property": "band gap and magnetic moments under pressure", "method": {"name": "r²SCAN+U+rVV10 (U = 1 eV on V), from cells of slightly less and more volume with the shape and atoms relaxed, at 0 K", "program": "dft", "known_error": "In our tests of r²SCAN on nine mostly stiff crystals without moments, the gap's dE/d ln V was on average 1.0 eV from the measured one and its dE/dP 7 meV per GPa, though a soft crystal's error per GPa can be many times that, and those tests say nothing of a magnet's slopes."}, "notes": ["The remaining notes are on the crystal's structure and ground state.", "In our tests on five chlorides and bromides, the gap in r²SCAN with a U was up to 1.5 eV too narrow.", "r²SCAN+U+rVV10 can choose the wrong magnetic order, or give one to a crystal that really has none."], "caution": "The crystal's structure or ground state is in some doubt; see the notes after the results.", "values": {"gap_slope_with_pressure_meV_per_GPa": -108, "gap_slope_with_log_volume_eV": 1.86, "least_direct_gap_slope_with_log_volume_eV": 1.31, "log_moment_slope_with_log_volume": 0.05, "hydrostatic_bulk_modulus_GPa": 17.3}, "structure": {"cell": {"a": 7.358, "c": 18.409}, "sites": [["Rb", "2b", 0, 0, 0.25], ["Rb", "4f", "1/3", "2/3", 0.0733], ["V", "4f", "1/3", "2/3", 0.6572], ["Br", "6h", 0.5072, 0.0144, 0.25], ["Br", "12k", 0.1688, 0.3376, 0.5874]], "relaxed_in": "r²SCAN+U+rVV10 (U = 1 eV on V)", "starting_structure": "a calculated one from the Materials Project"}, "ground_state": {"method": "r²SCAN+U+rVV10", "program": "dft", "energy_above_hull_meV_per_atom": 0, "band_gap_eV": 0.93, "magnetic_order": "ferromagnetic", "kind_of_order_is_decided_in_this_method": false}, "notes_on_the_results": {"notes": ["With 2% less and more volume (steps of 0.02 in ln V), and the shape and atoms relaxed, in the same magnetic order, the pressure changes by +0.37 and −0.32 GPa, which is a bulk modulus of 17.3 GPa. Each 1% of volume changes a by 0.32% and c by 0.36%.", "The r²SCAN+U+rVV10 gap changes by −38 meV when squeezed and by +36 meV when stretched, so dE/d ln V is 1.86 eV and dE/dP is −107.7 meV per GPa.", "The least direct gap changes by −27 meV when squeezed and by +25 meV when stretched, so its dE/d ln V is 1.31 eV and its dE/dP is −75.9 meV per GPa.", "The integral of the spin density's size, which is 0.33 μB per atom, changes by −0.10% when squeezed and by +0.09% when stretched, so d ln m/d ln V is 0.05. The net moment doesn't change.", "The remaining notes are on the crystal's structure and ground state.", "The magnetic order is undecided, since the lowest states are too close to rank with confidence.", "The gap depends on the order: in r²SCAN+U+rVV10 and on the same k-points, another state, with opposed spins and no net moment, has a gap that is 0.22 eV wider."]}, "run_times": {"this_property": ["r²SCAN+U+rVV10 relaxation in a fixed cell, 5 runs (28 atoms, 50 k-points, spin-polarised): from 25 s (1 step) to 61 s (5 steps) on 16 vCPUs (AMD EPYC), summing to 3.4 min.", "r²SCAN+U+rVV10 single point with band energies, 3 runs (28 atoms, 50 k-points, bands at 14 k-points, spin-polarised): 23 to 34 s each on 16 vCPUs (AMD EPYC), summing to 84 s.", "Together these used 77 vCPU-minutes."]}}